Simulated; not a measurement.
{"formula": "NbPd3In2", "space_group": "P4/mmm", "property": "relaxed structure and formation energy", "method": {"name": "r²SCAN", "program": "dft", "known_error": "On alloys and other crystals with few anions or none in our tests, it missed measured formation enthalpies by 0.05 eV per atom and volumes by 1.5% on average. Its competing phases and elements may have used any of our builds. Put on one zero, their energies agreed within 0.13 meV per atom in nine of ten, but about one magnetic run in fifty ended in another state."}, "notes": ["A learned potential took the relaxation's first steps, and DFT finished it. No distortion of lower symmetry was looked for, except any that an order of spins or orbitals brings, so the crystal may be unstable against one.", "The hull is built from a list of measured and predicted phases of these elements, in the same method. Most of those were relaxed by a learned potential and then loosely by DFT, which in a few left the potential's cell as it was.", "In our tests the cohesive energies of 22 transition metals missed by 0.4 eV per atom on average, and a compound carries its elements' errors in proportion.", "The states at the Fermi level are averaged over about 0.1 eV.", "A label such as Pd1 counts that element's sites, in the structure's order.", "The formation energy is relative to bcc Nb, fcc Pd (ferromagnetic in r²SCAN, unlike the real metal; the moments lower that metal by about 10 meV per Pd atom) and tetragonal In.", "Our list of phases has no other structure of this formula, so none was compared."], "structure": {"cell": {"a": 3.005, "c": 11.286}, "sites": [["Nb", "1a", 0, 0, 0], ["Pd", "1d", 0.5, 0.5, 0.5], ["Pd", "2h", 0.5, 0.5, 0.1662], ["In", "2g", 0, 0, 0.3327]], "relaxed_in": "r²SCAN", "before_relaxation": {"source": "a calculated one from the Alexandria database", "space_group": "P4/mmm", "cell": {"a": 3.042, "c": 11.316}, "sites": [["Nb", "1a", 0, 0, 0], ["Pd", "1d", 0.5, 0.5, 0.5], ["Pd", "2h", 0.5, 0.5, 0.1649], ["In", "2g", 0, 0, 0.3331]]}}, "values": {"formation_energy_eV_per_atom": -0.426, "energy_above_hull_meV_per_atom": 75, "cohesive_energy_eV_per_atom": 4.35, "band_gap_eV": 0.0, "states_at_fermi_level_per_eV_per_atom": 0.56, "unenhanced_sommerfeld_coefficient_mJ_per_K2_per_mol_of_atoms": 1.32, "density_g_per_cm3": 10.46, "volume_Å3_per_atom": 16.99, "magnetic_order": "none", "dimensions_of_bonding": 3, "is_polar": false, "nearest_neighbours_Å": {"Nb–Pd": 2.83, "Pd–In": 2.84}, "neighbours": {"Nb": "8 Pd at 2.83 Å and 4 Nb at 3.01 Å [cuboctahedron]", "Pd1": "8 In at 2.84 Å and 4 Pd at 3.01 Å [cuboctahedron]", "Pd2": "4 Nb at 2.83 Å, 4 In at 2.84 Å and 4 Pd at 3.01 Å [cuboctahedron]", "In": "8 Pd at 2.84 Å and 4 In at 3.01 Å [cuboctahedron]"}, "shortest_distances_of_other_pairs_Å": {"Nb–In": 3.76}, "lowest_mixture_of_other_formulas": [{"formula": "Pd13In9", "space_group": "P-3m1", "share_of_atoms": 0.642, "formation_energy_eV_per_atom": -0.588, "structure_is_by_analogy": true}, {"formula": "Nb2PdIn", "space_group": "Pmma", "share_of_atoms": 0.283, "formation_energy_eV_per_atom": -0.318, "structure_is_from": "Alexandria"}, {"formula": "NbPd2", "space_group": "Immm", "share_of_atoms": 0.075, "formation_energy_eV_per_atom": -0.436, "structure_is_from": "the Materials Project"}], "energy_above_that_mixture_meV_per_atom": 75}, "notes_on_the_results": {"notes": ["No lower state came from starting with parallel or opposed spins. The first, coarse run had moments, which died in the relaxation."]}, "run_times": {"relaxation_and_ground_state": ["The learned potential PET-MAD, first guess at the structure, which DFT may not use (6 atoms): 12 s on 4 vCPUs (AMD EPYC).", "r²SCAN single point, 10 runs: from 6 s (6 atoms, 288 k-points, light settings) to 69 s (12 atoms, 144 k-points, spin-polarised, light settings) on 4 vCPUs (Intel Xeon), summing to 3.7 min.", "r²SCAN relaxation, 2 runs (6 atoms, 392 k-points, spin-polarised, 6 steps): 7 to 21 s each on 16 vCPUs.", "r²SCAN single point with band energies (6 atoms, 486 k-points, bands at 207 k-points): 11 s on 4 vCPUs (Intel Xeon).", "Together these used 24 vCPU-minutes."]}}